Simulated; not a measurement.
{"material": "amorphous Ge₂₁Sb₅Te₇₄", "family": "selector and phase-change alloys", "design": {"base": "Te", "second": "Sb", "second_percent": 5, "third": "Ge", "third_percent": 21, "fourth": null, "fourth_percent": 0}, "nominal_atomic_percent": {"Ge": 21.0, "Sb": 5.0, "Te": 74.0}, "method": "One cell of this glass, which learned potentials quenched from the melt and DFT then relaxed. One cell's values scatter about the glass's. The melts were cooled under a load, which was chosen to bring six trial glasses near their measured densities. So fast a quench leaves more disorder than a real glass has, and the composition may really crystallise or unmix. VASP then calculated the cells in r²SCAN+rVV10 at one k-point, without spin. A cell counts as relaxed if no force is over 0.15 eV/Å. A learned potential proposes how the ions follow a strain or a field, and directions in which it slides are pinned. That can leave one cell's modulus a fifth too high. The moduli are Voigt's averages, an upper bound. Neighbours are counted within 0.4 Å of the sum of their covalent radii but not across four-membered rings, and their means are over the atoms. The mean bond length averages each kind of bond's median. The formation energy is from the elements' crystals and molecules, whose runs had their own cutoff and k-meshes, with no correction. The electrons' responses are plain r²SCAN's. The spectrum is of independent electrons on a finer mesh, with the empty bands raised by HSE06's shift. Tauc's line is fitted where α is 100,000 to 400,000 per cm. The index is at 1550 nm, from that spectrum alone. The index leaves out the defects' absorption, below the Tauc gap or under 0.25 eV in r²SCAN. A nearly gapless cell's index can be a fifth from the others'.", "check_against_measurements": {"summary": "Against measurements on chalcogenide films and glasses, this method's mean error, and its root-mean-square error in a change, were: density 3% low and 4% (32 cases, and 1 with no value); Young's modulus 14% low and 20% (32 cases); index 7% high and 11% (18 cases); dielectric constant κ 4% high and 24% (8 cases, and 2 with no value); Tauc gap 22% low and 29% (27 cases). Over amorphous materials of all sorts, they were 1% high and 2% for 50 bond lengths, and 1% high and 13% for 53 coordination numbers. Between like materials the Tauc gap did no better than predicting no change. There were too few cases to judge dielectric constant κ. No formation energy or thermal conductivity was compared.", "properties": {"density": {"bar": "met", "least_change_taken_as_resolved": "10%"}, "Young's modulus": {"bar": "missed, with an error in a change of 20%, against a bar of 13% and 44% for predicting no change", "least_change_taken_as_resolved": "22%"}, "refractive index": {"bar": "missed, with an error in a change of 11%, against a bar of 3.5% and 22% for predicting no change", "least_change_taken_as_resolved": "13%"}, "mean bond length": {"bar": "missed, with an error in a change of 2.7% among films, against a bar of 2% and 22% for predicting no change", "least_change_taken_as_resolved": "4%"}, "mean coordination number": {"bar": "missed, with an error in a change of 13% (15% among films), against a bar of 10% and 69% for predicting no change", "least_change_taken_as_resolved": "17%"}}, "failed": {"Tauc gap, between like materials": "an error in a change of 29%, against a bar of 9% and 24% for predicting no change"}}, "atoms_in_the_cell": {"Ge": 21, "Sb": 6, "Te": 75}, "density_g_per_cm3": 5.418, "youngs_modulus_gpa": 19.118, "mean_coordination": 2.667, "mean_bond_length_angstrom": 2.737, "formation_energy_ev_per_atom": 0.061, "bulk_modulus_gpa": 16.271, "shear_modulus_gpa": 7.33, "failures": [], "structure_from_the_learned_potential": {"cubic_cell_side_angstrom": 15.26, "positions_angstrom": {"Ge": [[8.942, 8.509, 4.876], [4.199, 1.682, 4.437], [6.638, 5.267, 8.806], [13.77, 0.221, 12.446], [2.993, 6.692, 8.842], [5.535, 4.957, 10.962], [3.464, 2.659, 14.737], [8.649, 12.731, 9.517], [0.206, 8.36, 0.439], [14.155, 0.678, 8.83], [12.2, 6.276, 4.114], [0.966, 1.89, 6.433], [13.358, 9.247, 6.885], [3.363, 6.291, 0.423], [4.766, 12.723, 5.307], [9.432, 11.099, 1.593], [1.983, 11.124, 6.346], [15.216, 7.661, 6.135], [11.249, 13.61, 14.595], [12.596, 1.521, 5.479], [9.709, 0.7, 3.092]], "Sb": [[11.486, 3.355, 12.421], [6.709, 8.908, 9.875], [2.753, 8.398, 12.34], [3.267, 14.644, 13.428], [0.206, 12.019, 13.795], [7.474, 1.337, 9.839]], "Te": [[4.692, 15.156, 6.266], [13.556, 6.026, 9.768], [10.195, 3.232, 9.879], [2.511, 11.99, 0.267], [1.07, 5.433, 14.874], [11.243, 11.919, 9.248], [1.553, 0.595, 8.549], [6.268, 6.109, 3.182], [12.097, 10.632, 0.979], [9.072, 5.797, 15.231], [15.094, 14.943, 14.582], [5.279, 14.686, 9.671], [14.878, 11.487, 7.362], [12.726, 7.565, 0.394], [10.128, 2.332, 5.117], [14.27, 13.655, 10.621], [3.33, 8.864, 0.077], [7.214, 0.074, 3.146], [2.957, 4.869, 10.681], [10.928, 13.719, 3.439], [11.146, 0.81, 8.627], [10.788, 9.529, 10.601], [2.759, 0.451, 2.528], [8.807, 13.237, 0.016], [9.211, 9.24, 14.888], [4.209, 11.616, 7.629], [10.081, 10.09, 6.598], [2.967, 9.064, 3.099], [13.783, 8.761, 9.482], [8.68, 6.913, 9.219], [13.958, 3.189, 6.984], [6.436, 2.875, 12.102], [10.801, 8.238, 3.032], [2.497, 12.236, 4.025], [1.581, 3.105, 1.226], [5.872, 11.575, 14.004], [7.656, 10.953, 7.673], [6.497, 9.176, 0.098], [8.216, 3.17, 0.286], [13.116, 4.782, 0.424], [5.127, 4.673, 14.72], [14.166, 2.7, 11.74], [8.67, 5.963, 5.455], [5.903, 14.399, 12.332], [11.166, 15.218, 12.545], [10.486, 1.621, 0.73], [5.1, 6.704, 7.282], [2.564, 1.917, 12.392], [2.435, 8.571, 5.903], [2.802, 3.526, 5.606], [12.022, 6.164, 12.174], [8.88, 14.766, 7.596], [12.739, 14.421, 1.39], [4.261, 10.785, 11.8], [6.321, 2.766, 3.359], [0.529, 0.128, 4.472], [8.964, 6.265, 12.382], [6.946, 2.983, 7.619], [15.244, 11.168, 1.368], [11.59, 4.101, 2.687], [12.231, 11.434, 13.575], [6.89, 12.033, 3.923], [2.311, 9.097, 9.541], [3.483, 6.214, 3.11], [4.907, 0.648, 0.3], [0.032, 9.009, 13.039], [13.942, 2.015, 3.272], [13.129, 14.468, 6.596], [11.296, 5.922, 6.532], [6.043, 7.132, 12.308], [6.556, 9.197, 4.045], [0.848, 5.665, 7.665], [8.312, 10.352, 11.708], [1.683, 12.887, 11.165], [14.771, 6.643, 3.791]]}}, "structure_relaxed_by_dft": {"cubic_cell_side_angstrom": 15.361, "positions_angstrom": {"Ge": [[8.796, 8.608, 4.607], [3.99, 1.724, 4.534], [6.671, 5.424, 8.803], [13.851, 0.183, 12.698], [2.94, 6.843, 8.807], [5.53, 5.112, 10.938], [3.481, 2.686, 14.871], [9.027, 12.522, 9.266], [0.203, 8.104, 0.705], [14.25, 0.569, 9.009], [12.128, 6.387, 4.011], [0.861, 1.92, 6.596], [13.47, 9.256, 6.793], [3.425, 6.156, 0.682], [4.768, 12.954, 5.581], [9.118, 10.799, 1.126], [2.03, 10.946, 6.422], [0.027, 7.78, 5.946], [11.275, 13.638, 14.788], [12.601, 1.52, 5.686], [9.692, 0.724, 3.288]], "Sb": [[11.573, 3.358, 12.651], [6.892, 9.05, 10.017], [2.977, 8.411, 12.625], [3.192, 14.767, 13.645], [0.328, 11.943, 14.441], [7.485, 1.43, 9.97]], "Te": [[4.659, 0.067, 6.437], [13.735, 5.975, 9.797], [10.36, 3.231, 10.006], [2.895, 12.31, 0.326], [1.199, 5.418, 14.874], [11.61, 11.96, 9.044], [1.521, 0.536, 8.663], [6.477, 6.555, 2.739], [12.276, 10.47, 0.779], [9.137, 5.646, 15.185], [15.147, 14.992, 14.858], [5.483, 14.592, 9.898], [15.011, 11.434, 7.359], [12.95, 7.303, 0.303], [10.114, 2.276, 5.389], [14.443, 13.738, 10.866], [3.826, 8.684, 0.222], [7.146, 0.293, 3.301], [2.971, 4.928, 10.578], [10.786, 13.749, 3.561], [11.237, 0.772, 8.921], [11.188, 9.526, 10.409], [2.608, 0.471, 2.615], [8.782, 13.323, 0.124], [9.664, 9.386, 14.199], [4.159, 11.601, 7.792], [9.998, 10.242, 6.192], [2.855, 10.488, 2.491], [13.991, 8.74, 9.415], [8.773, 7.038, 9.182], [13.958, 3.152, 7.277], [6.466, 3.046, 12.118], [10.713, 8.355, 2.797], [2.358, 12.645, 4.412], [1.548, 3.125, 1.209], [6.279, 11.789, 13.922], [7.703, 10.944, 7.535], [7.035, 9.285, 15.237], [8.175, 3.072, 0.238], [13.219, 4.512, 0.537], [5.147, 4.704, 14.741], [14.237, 2.676, 11.959], [8.673, 6.047, 5.239], [5.918, 14.586, 12.614], [11.219, 15.331, 12.777], [10.428, 1.536, 0.845], [5.139, 6.956, 7.33], [2.562, 1.923, 12.53], [2.455, 8.618, 5.346], [2.599, 3.615, 5.673], [12.155, 6.162, 12.195], [9.019, 14.798, 7.806], [12.686, 14.364, 1.577], [4.364, 10.867, 12.007], [5.995, 2.863, 3.365], [0.343, 0.227, 4.563], [9.117, 6.184, 12.387], [6.859, 3.066, 7.721], [14.896, 10.732, 1.807], [11.475, 4.134, 2.711], [12.362, 11.599, 13.564], [6.764, 12.324, 4.091], [2.357, 9.175, 9.773], [3.922, 5.729, 3.262], [4.853, 0.665, 0.439], [0.286, 9.043, 13.391], [13.818, 2.143, 3.432], [13.187, 14.518, 6.73], [11.233, 6.207, 6.452], [6.167, 7.237, 12.353], [6.44, 9.408, 3.743], [0.791, 5.838, 7.607], [8.715, 10.834, 11.558], [1.647, 12.749, 11.65], [14.729, 6.526, 3.748]]}}, "run_times": ["melt and quench on a learned NEP in LAMMPS, and an anneal on PET-MAD-S 1.6, 6 runs (98 to 102 atoms): 662 to 1,082 s each on 4 vCPUs (AMD EPYC, Intel Xeon).", "r²SCAN+rVV10 relaxation in VASP, 6 runs (98 to 102 atoms): 725 to 3,496 s each on 16 vCPUs (AMD EPYC).", "a step, with no result, 4 runs: 120 to 151 s each on 16 vCPUs (AMD EPYC).", "r²SCAN+rVV10 elastic constants in VASP, 6 runs (98 to 102 atoms): 1,049 to 3,464 s each on 16 vCPUs (AMD EPYC, Intel Xeon).", "HSE06 levels in VASP, 4 runs (98 to 102 atoms): 194 to 358 s each on 16 vCPUs (AMD EPYC, Intel Xeon).", "r²SCAN optical spectrum in VASP, 4 runs (98 to 102 atoms): 432 to 881 s each on 16 vCPUs (AMD EPYC, Intel Xeon)."]}